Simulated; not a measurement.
{"formula": "LiAlSiO4·H2O", "space_group": "Pna2_1", "property": "refractive index and optical absorption", "method": {"name": "r²SCAN by independent particles, moved to HSE06's gap, without excitons, local fields, phonons or spin–orbit coupling", "program": "dft", "known_error": "In our tests on 54 crystals with direct gaps over 1.2 eV, it missed the refractive index measured below the gap by 3% on average, while Abbe numbers were about a quarter too high, and absorption near the edge was often only half the measured."}, "notes": ["The onsets share the error of HSE06's gap. In our tests on 19 crystals other than halides to which it gave over 6 eV, HSE06 missed the measured gap, mostly an edge of absorption, by 0.65 eV on average, and was usually too narrow.", "The remaining notes are on the crystal's structure and ground state.", "The gap in r²SCAN is typically 20 to 30% too narrow, by our tests."], "values": {"refractive_index_at_long_wavelengths": 1.51, "electronic_permittivity": 2.27, "refractive_index_at_589_nm": 1.52, "refractive_index_at_589_nm_by_polarisation": {"along a": 1.51, "along b": 1.51, "along c": 1.53}, "birefringence_at_long_wavelengths": 0.022, "birefringence_at_589_nm": 0.022, "abbe_number": 80, "onset_of_direct_absorption_at_1_per_μm_eV": 7.84, "onset_above_band_gap_eV": 1.15, "onset_of_direct_absorption_at_10_per_μm_eV": 8.3, "direct_absorption_at_589_nm_per_μm": 0, "efficiency_of_an_ideal_solar_cell_0.5_μm_thick_by_direct_absorption_percent": 0.0}, "structure": {"cell": {"a": 10.466, "b": 8.123, "c": 4.961}, "sites": [["Li", "4a", 0.1908, 0.1859, 0], ["Al", "4a", 0.1548, 0.5853, 0.0062], ["H", "4a", 0.0188, 0.9529, 0.6235], ["H", "4a", 0.0254, 0.8307, 0.3738], ["Si", "4a", 0.1441, 0.3752, 0.5073], ["O", "4a", 0.0234, 0.0816, -0.0418], ["O", "4a", 0.0041, 0.6662, 0.0691], ["O", "4a", 0.1725, 0.399, 0.1866], ["O", "4a", 0.1839, 0.5449, 0.6639], ["O", "4a", 0.2306, 0.2247, 0.6223]], "relaxed_in": "r²SCAN", "starting_structure": "a calculated one from the Materials Project"}, "ground_state": {"method": "r²SCAN", "program": "dft", "energy_above_hull_meV_per_atom": 5, "magnetic_order": "none"}, "notes_on_the_results": {"notes": ["Every transition is moved up by 1.16 eV, which makes the least direct gap 6.76 eV, as in HSE06. The band gap in HSE06 is 6.69 eV, and without phonons nothing is absorbed between the two.", "The transition across r²SCAN's least direct gap, at Γ, is forbidden or nearly so: its Kane energy 2|p|²/m is under 0.01 eV. The first transition at that point whose mean Kane energy is 1 eV or more lies 1.11 eV higher.", "Direct absorption that is under 1 per μm, but can still matter in a thick piece, begins at the least direct gap of 6.76 eV.", "The polarisations' onsets lie close together: their spread, from where one reaches 1 per μm to where all do, is 0.04 eV.", "Up to 14 eV, the mean ε₂, smoothed, has a peak of 2.4 at 11.7 eV."]}, "run_times": {"this_property": ["HSE06 single point with band energies (40 atoms, 18 k-points, bands at 6 k-points): 46 s on 16 vCPUs (AMD EPYC).", "r²SCAN single point with independent-particle optics, 2 runs (40 atoms, 54 k-points): 19 s (1 k-point for the optics, 72 empty bands) and 3.3 min (107 empty bands) on 16 vCPUs (AMD EPYC).", "Together these used 70 vCPU-minutes."]}}